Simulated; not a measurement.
{"formula": "CuNbO3", "space_group": "P2_1/c", "property": "point defect", "of": {"defect": "interstitial O"}, "method": {"name": "HSE06 supercell at one k-point, with the atoms held where r²SCAN left them after a search in PBEsol, and corrected for its size", "program": "VASP 6.6.1, with our DFT code for the band gap and the permittivities, and pydefect 0.10.1 for the correction"}, "notes": ["Charges from 0 to −2 were calculated, in a supercell of 80 atoms whose images lie 10.2 Å apart. There, at one mean-value k-point, away from Γ, VASP relaxed nine defect structures with PBEsol, and then, with r²SCAN, the best at each charge that the defect held. A relaxation stops, often at its first step in the second functional, once it is predicted to gain under 4 meV more in the first or 8 meV in the second, and that gain is counted. One that runs out of steps may have up to 50 meV left. The size correction (after Kumagai and Oba) uses a static permittivity of 35 to 54 by axis.", "Only its likeliest places were calculated, so a lower one may have been missed.", "The remaining notes are on the crystal's structure and ground state.", "A real form can lie above another if it is made at high pressure or temperature. DFT can also misrank two forms, as r²SCAN puts rutile above anatase, and hcp Co above bcc.", "r²SCAN binds monovalent Cu in oxides too weakly against divalent Cu and the metal, by about 0.1 eV for each Cu atom in our test against measurement. So it makes Cu₂O unstable against CuO and Cu, though the real one is stable.", "r²SCAN puts Cu's and Ag's filled d levels too high, so such a compound's gap is typically 0.8 to 1.5 eV too narrow, and can close."], "caution": "Some of these results are doubtful; see the notes after them.", "structure": {"cell": {"a": 5.65, "b": 5.115, "c": 7.685, "beta": 95.35}, "sites": [["Cu", "4e", 0.2403, 0.2303, 0.0025], ["Nb", "4e", 0.2584, 0.732, 0.2815], ["O", "4e", 0.0527, 0.0646, 0.8079], ["O", "4e", 0.247, 0.6215, 0.0056], ["O", "4e", 0.437, 0.0549, 0.1917]], "relaxed_in": "r²SCAN", "starting_structure": "a measured one from the Crystallography Open Database"}, "values": {"stable_charges": null, "transition_levels": null}, "ground_state": {"method": "r²SCAN", "program": "our DFT code", "energy_above_hull_meV_per_atom": 73, "magnetic_order": "none"}, "notes_on_the_results": {"notes": ["VASP then ran HSE06 on four of the defect's structures and on the perfect cell, with the atoms held. Those are the states that were stable in r²SCAN or might become so, and the hybrid hasn't tested any other charge. The valence-band top is the perfect cell's highest level, moved by r²SCAN's step from its k-point to the true top, and the gap of 1.8 eV is HSE06's by our DFT code.", "Its levels in HSE06 aren't settled, since not every run finished soundly.", "Counting from the valence-band top, the study from r²SCAN's energies, in the same gap, has (0/−1) at 0.74 eV; (−1/−2) at 1.13 eV.", "These further numbers aren't settled. By HSE06's own states, at −1 and −2, (−1/−2) lies 0.61 eV below the conduction-band bottom.", "The remaining notes are on the crystal's structure and ground state.", "The crystal's relaxation began in space group Pc with 20 atoms in the primitive cell, and ended within 0.03 Å of the higher symmetry of space group P2_1/c.", "Another structure of this formula, a measured one (COD 1530352) in space group C2/m, lies 41 meV per atom below the crystal."], "on_the_method": {"known_error": "This sort of defect wasn't checked systematically, but donors' levels deeper than 0.1 eV were 0.3 eV from measured ones on average, and anion vacancies' 0.5 eV."}}, "run_times": {"this_property": ["Our DFT code, r²SCAN single point (20 atoms, 48 k-points): 16 s on 4 vCPUs (Intel Xeon).", "Our DFT code, r²SCAN single point (20 atoms, 168 k-points): 8 s on 16 vCPUs (AMD EPYC).", "Our DFT code, HSE06 single point with band energies (20 atoms, 72 k-points, bands at 4 k-points): 2.9 min on 16 vCPUs (Intel Xeon).", "Our DFT code, r²SCAN single point with band energies (20 atoms, 80 k-points, bands at 4 k-points): 19 s on 4 vCPUs (Intel Xeon).", "Our DFT code, r²SCAN DFPT Γ-point phonons, permittivity and Born charges with their ground state (20 atoms, 96 k-points, further k-points of its own for the field's response): 1.9 min on 16 vCPUs (AMD EPYC).", "pydefect, finite-size charge corrections, 16 runs: 2 to 6 s each on 4 vCPUs (AMD EPYC), summing to 56 s.", "Its runs, timed or not, include those on the perfect crystal, and the semilocal search for the defect's structures."]}}